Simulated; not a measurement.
{"series": "Ions by the loss of F from GeH₃₋ₙFₙ, in the gas", "what_changes": "the number of H ligands that F replaces, n", "about": "These values are gathered from the members' own records, and the series may have further members that aren't given here. A pair of members is compared in the methods that have both. The methods disagree on it if two put it in opposite orders, each by more than any stated margin, and it's otherwise too close to tell if one is within that margin. Signs are counted likewise. A percentage is null where the mean size is within the margin. Agreement between methods doesn't show that they're right.", "quantities": [{"quantity": "the threshold at 0 K of dissociative attachment, with the electron on what is lost, in eV", "methods_and_checks": ["A threshold is the least energy that an electron has to bring for the parts at rest, with no barrier or resonance calculated, and a negative one means that the step gives out energy. Single points in PySCF, in a triple-zeta basis with diffuse functions (quadruple zeta for CCSD(T)), on ωB97X-D3(BJ) structures, with a shared spin–orbit shift and, unless the value is vertical, zero-point energy. A member may never have been made. Each ion has the lowest form that any start reached. Other isomers weren't searched for, and may lie lower. Thresholds of attachment aren't checked against measurements."], "members": [{"member": "e⁻ + GeH2F → GeH2 + F⁻", "ωB97M-V": 0.81, "PBE0-D3(BJ)": 0.98, "r²SCAN-D4": 1.13, "B2GP-PLYP-D3(BJ)": 0.89, "CCSD(T)": 0.85}, {"member": "e⁻ + GeHF2 → GeHF + F⁻", "ωB97M-V": 0.43, "PBE0-D3(BJ)": 0.6, "r²SCAN-D4": 0.76, "B2GP-PLYP-D3(BJ)": 0.5, "CCSD(T)": 0.48}, {"member": "e⁻ + GeF3 → GeF2 + F⁻", "ωB97M-V": -0.57, "PBE0-D3(BJ)": -0.37, "r²SCAN-D4": -0.23, "B2GP-PLYP-D3(BJ)": -0.5, "CCSD(T)": -0.48}], "agreement": {"margin": 0.05, "all methods": {"on_each_member's_sign": {"agree": 3, "disagree": 0}, "on_each_pair's_order": {"agree": 3, "disagree": 0}}, "PBE0-D3(BJ) against ωB97M-V": {"on_each_member's_sign": {"agree": 3, "disagree": 0}, "on_each_pair's_order": {"agree": 3, "disagree": 0}, "mean_difference": 0.18, "mean_absolute_difference_as_percent_of_the_mean_size": 29.8, "mean_absolute_difference_in_changes_between_members_as_percent_of_their_mean_size": 2.2}, "r²SCAN-D4 against ωB97M-V": {"on_each_member's_sign": {"agree": 3, "disagree": 0}, "on_each_pair's_order": {"agree": 3, "disagree": 0}, "mean_difference": 0.33, "mean_absolute_difference_as_percent_of_the_mean_size": 54.7, "mean_absolute_difference_in_changes_between_members_as_percent_of_their_mean_size": 1.4}, "B2GP-PLYP-D3(BJ) against ωB97M-V": {"on_each_member's_sign": {"agree": 3, "disagree": 0}, "on_each_pair's_order": {"agree": 3, "disagree": 0}, "mean_difference": 0.0733, "mean_absolute_difference_as_percent_of_the_mean_size": 12.2, "mean_absolute_difference_in_changes_between_members_as_percent_of_their_mean_size": 0.7}, "CCSD(T) against ωB97M-V": {"on_each_member's_sign": {"agree": 3, "disagree": 0}, "on_each_pair's_order": {"agree": 3, "disagree": 0}, "mean_difference": 0.06, "mean_absolute_difference_as_percent_of_the_mean_size": 9.9, "mean_absolute_difference_in_changes_between_members_as_percent_of_their_mean_size": 3.6}}}, {"quantity": "the threshold at 0 K of dissociative ionisation, in eV", "methods_and_checks": ["A threshold is the least energy that an electron has to bring for the parts at rest, with no barrier or resonance calculated, and a negative one means that the step gives out energy. Single points in PySCF, in a triple-zeta basis with diffuse functions (quadruple zeta for CCSD(T)), on ωB97X-D3(BJ) structures, with a shared spin–orbit shift and, unless the value is vertical, zero-point energy. A member may never have been made. Each ion has the lowest form that any start reached. Other isomers weren't searched for, and may lie lower. The check that follows covers only the members that are marked as within it. On 16 measured thresholds of dissociative ionisation (of halomethanes, three hydrides and three carbonyls), ωB97M-V is off by a mean of 0.25 eV (2.1%), which passes the limit of 3% that was set beforehand, as do its trends."], "members": [{"member": "e⁻ + GeH2F → GeH2⁺ (as loosely held pieces) + F + 2 e⁻", "note": "GeH2⁺ has 2 stretched or broken Ge–H bonds (2.19 Å) and 1 new H–H contact at a bonding distance (0.77 Å). Without the long bonds, its pieces are Ge (Hirshfeld charge +0.82) and H2 (Hirshfeld charge +0.18). So this value isn't comparable with an intact ion's.", "ωB97M-V": 12.88, "PBE0-D3(BJ)": 13.0, "r²SCAN-D4": 13.32, "B2GP-PLYP-D3(BJ)": 12.98, "CCSD(T)": 13.08}, {"member": "e⁻ + GeHF2 → GeHF⁺ + F + 2 e⁻", "ωB97M-V": 13.5, "PBE0-D3(BJ)": 13.48, "r²SCAN-D4": 13.66, "B2GP-PLYP-D3(BJ)": 13.54, "CCSD(T)": 13.64}, {"member": "e⁻ + GeF3 → GeF2⁺ + F + 2 e⁻", "ωB97M-V": 14.31, "PBE0-D3(BJ)": 14.27, "r²SCAN-D4": 14.42, "B2GP-PLYP-D3(BJ)": 14.36, "CCSD(T)": 14.46}], "agreement": {"margin": 0.05, "all methods": {"on_each_member's_sign": {"agree": 3, "disagree": 0}, "on_each_pair's_order": {"agree": 3, "disagree": 0}}, "PBE0-D3(BJ) against ωB97M-V": {"on_each_member's_sign": {"agree": 3, "disagree": 0}, "on_each_pair's_order": {"agree": 3, "disagree": 0}, "mean_difference": 0.02, "mean_absolute_difference_as_percent_of_the_mean_size": 0.4, "mean_absolute_difference_in_changes_between_members_as_percent_of_their_mean_size": 11.2}, "r²SCAN-D4 against ωB97M-V": {"on_each_member's_sign": {"agree": 3, "disagree": 0}, "on_each_pair's_order": {"agree": 3, "disagree": 0}, "mean_difference": 0.237, "mean_absolute_difference_as_percent_of_the_mean_size": 1.7, "mean_absolute_difference_in_changes_between_members_as_percent_of_their_mean_size": 23.1}, "B2GP-PLYP-D3(BJ) against ωB97M-V": {"on_each_member's_sign": {"agree": 3, "disagree": 0}, "on_each_pair's_order": {"agree": 3, "disagree": 0}, "mean_difference": 0.0633, "mean_absolute_difference_as_percent_of_the_mean_size": 0.5, "mean_absolute_difference_in_changes_between_members_as_percent_of_their_mean_size": 4.2}, "CCSD(T) against ωB97M-V": {"on_each_member's_sign": {"agree": 3, "disagree": 0}, "on_each_pair's_order": {"agree": 3, "disagree": 0}, "mean_difference": 0.163, "mean_absolute_difference_as_percent_of_the_mean_size": 1.2, "mean_absolute_difference_in_changes_between_members_as_percent_of_their_mean_size": 4.2}}}, {"quantity": "the threshold at 0 K of dissociative attachment, with the electron on what remains, in eV", "methods_and_checks": ["A threshold is the least energy that an electron has to bring for the parts at rest, with no barrier or resonance calculated, and a negative one means that the step gives out energy. Single points in PySCF, in a triple-zeta basis with diffuse functions (quadruple zeta for CCSD(T)), on ωB97X-D3(BJ) structures, with a shared spin–orbit shift and, unless the value is vertical, zero-point energy. A member may never have been made. Each ion has the lowest form that any start reached. Other isomers weren't searched for, and may lie lower. Thresholds of attachment aren't checked against measurements."], "members": [{"member": "e⁻ + GeH2F → GeH2⁻ + F", "ωB97M-V": 3.13, "PBE0-D3(BJ)": 3.04, "r²SCAN-D4": 3.12, "B2GP-PLYP-D3(BJ)": 3.21, "CCSD(T)": 3.13}, {"member": "e⁻ + GeHF2 → GeHF⁻ + F", "ωB97M-V": 2.87, "PBE0-D3(BJ)": 2.81, "r²SCAN-D4": 2.94, "B2GP-PLYP-D3(BJ)": 2.95, "CCSD(T)": 2.91}, {"member": "e⁻ + GeF3 → GeF2⁻ + F", "ωB97M-V": 2.06, "PBE0-D3(BJ)": 2.02, "r²SCAN-D4": 2.19, "B2GP-PLYP-D3(BJ)": 2.13, "CCSD(T)": 2.16}], "agreement": {"margin": 0.05, "all methods": {"on_each_member's_sign": {"agree": 3, "disagree": 0}, "on_each_pair's_order": {"agree": 3, "disagree": 0}}, "PBE0-D3(BJ) against ωB97M-V": {"on_each_member's_sign": {"agree": 3, "disagree": 0}, "on_each_pair's_order": {"agree": 3, "disagree": 0}, "mean_difference": -0.0633, "mean_absolute_difference_as_percent_of_the_mean_size": 2.4, "mean_absolute_difference_in_changes_between_members_as_percent_of_their_mean_size": 4.7}, "r²SCAN-D4 against ωB97M-V": {"on_each_member's_sign": {"agree": 3, "disagree": 0}, "on_each_pair's_order": {"agree": 3, "disagree": 0}, "mean_difference": 0.0633, "mean_absolute_difference_as_percent_of_the_mean_size": 2.6, "mean_absolute_difference_in_changes_between_members_as_percent_of_their_mean_size": 13.1}, "B2GP-PLYP-D3(BJ) against ωB97M-V": {"on_each_member's_sign": {"agree": 3, "disagree": 0}, "on_each_pair's_order": {"agree": 3, "disagree": 0}, "mean_difference": 0.0767, "mean_absolute_difference_as_percent_of_the_mean_size": 2.9, "mean_absolute_difference_in_changes_between_members_as_percent_of_their_mean_size": 0.9}, "CCSD(T) against ωB97M-V": {"on_each_member's_sign": {"agree": 3, "disagree": 0}, "on_each_pair's_order": {"agree": 3, "disagree": 0}, "mean_difference": 0.0467, "mean_absolute_difference_as_percent_of_the_mean_size": 1.7, "mean_absolute_difference_in_changes_between_members_as_percent_of_their_mean_size": 9.3}}}]}